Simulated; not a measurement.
{"subject": "Diffusion of one W adatom on two layers of pseudomorphic Mo on Ta(110)", "series": ["Adatoms on two layers of pseudomorphic Mo on Ta(110), in which the adatom changes", "W adatoms on Ta(110), with a pseudomorphic cap beneath them, in which the cap changes"], "substrate": "The cell has Mo₃₂Ta₄₈ and one adatom, in 11.41 × 11.41 Å at 109°, and is 24.8 Å high. It was cut from the bcc crystal (a = 3.294 Å in r²SCAN+rVV10), with close-packed rows along x, and its lowest 32 atoms are held. The added element's arrangement is a chosen model, begun on the sites that continue the metal's own stacking, and wasn't compared with others, such as mixed, clustered or misfitted ones. The clean slab was relaxed in each semilocal method, also from one random shake, which found nothing lower by over 0.02 eV. No other reconstruction was tried, whatever the real face does.", "method": {"r²SCAN+rVV10": "Plane-wave PAW in the DFT code, with a cutoff of 450 eV (the middle of a smooth one), 3 × 3 k-points centred on Γ, Gaussian smearing of 0.15 eV extrapolated to zero, and a dipole correction. Sites and saddles were run without spin, unless a test of each found a lower magnetic state. Each site and saddle is converged to 0.03 eV/Å on DFT's own forces, and each saddle's DFT curvature along its path is negative or nearly zero, unless a doubt says otherwise. Forces had an SCF tolerance of 1e-6 eV an atom, which is looser than the default. Each energy had the default, and the program's search for lower electronic states.", "PBEsol": "Converged in the same way at its own lattice constant (-0.4%), with a cutoff of 420 eV. Its points began at r²SCAN+rVV10's, and it had no search of its own for other sites or paths.", "RPBE": "Converged in the same way at its own lattice constant (+1.4%), with a cutoff of 420 eV. Its points began at r²SCAN+rVV10's, and it had no search of its own for other sites or paths.", "search": "The learned potential PET-MAD-S v1.6.0 and then PET-OMat-S v1.0.0, corrected to this case's 12 r²SCAN+rVV10 points, proposed the structures. From 6 unlike places it found 1 site and traced 2 paths between sites, and 1 exchange with one surface atom, of which DFT followed the lowest if it came within about 0.6 eV of the hops. Every energy here is DFT's, but which sites a saddle joins, and the stability of each point in other directions, rest on that corrected potential. An exchange that DFT didn't follow can still end far below the adatom's lowest site.", "left_out": "The energies have no zero-point or thermal part, and no spin–orbit coupling. The cell is neutral, and the surface has no defects but those named."}, "known_errors": ["No measurement on a strained, capped, alloyed or partly covered metal was compared. Against 87 measured barriers on flat faces, mostly of metals, r²SCAN+rVV10's median error is 26% (0.08 eV), more often too high than too low, which misses our mark of 20%. Between cases that share an adatom or a substrate and differ by over 0.1 eV, it has the right order in 169 of 186 pairs, with a mean error of 47% of the mean difference. The measurements have errors too, and those of different laboratories sometimes differ severalfold. On the 67 that all three have, the median errors are 25% in r²SCAN+rVV10, 26% in PBEsol and 19% in RPBE.", "Against 26 measured adsorption energies of metal atoms, nearly all on metals, r²SCAN+rVV10's median error is 26% (0.53 eV; always guessing the measured median gives 15%), and it binds too strongly in 21. That misses our mark of 10%.", "A harder search from other starts, begun on another potential, was made for 24 random cases of this sort. It changed none of 31 barriers by over 0.03 eV, and 2 more had a value in only one of the searches. Rearranged structures are only met by chance, and it met one over 0.1 eV below the usual search's lowest in 1 of those cases. In one its lowest site was 1.6 eV (20%) higher.", "In 15 random cases on flat metals, two more layers with a finer k-mesh and more vacuum changed barriers by a mean of 0.01 eV (2% of their mean size) and at most 0.03 eV, and adsorption energies by a mean of 0.04 eV (1% or less of their mean size) and at most 0.14 eV. In 1 case the larger cell gave no barrier. In one more the two cells' lowest sites were unlike structures, 2.8 eV apart.", "In 11 random cases on flat metals, a wider cell changed barriers by a mean of 0.01 eV (3% of their mean size) and at most 0.07 eV, and adsorption energies by a mean of 0.04 eV (1% of their mean size) and at most 0.11 eV. In one more the two cells' lowest sites were unlike structures, 1.1 eV apart."], "meanings": "An adsorption energy is from the clean slab and the free atom, and is negative where the atom binds. A barrier for hopping is the highest saddle on the lowest route that was found from the adatom's lowest site to a copy of it, less that site's energy. A structure counts as rearranged, and not as a site, if an atom of the slab has left its place, or if the adatom lies over 2 Å below where it would touch the slab from above (by covalent radii).", "energies_eV": {"barrier for hopping, in the easiest direction": {"r²SCAN+rVV10": 0.817, "PBEsol": 0.842, "RPBE": 0.786}, "adsorption energy": {"r²SCAN+rVV10": -6.344, "PBEsol": -7.231, "RPBE": -5.954}}, "agreement_between_methods": ["The barrier for hopping spans 0.056 eV among these 3 methods, or 7% of their mean size.", "The adsorption energy spans 1.277 eV among these 3 methods, or 20% of their mean size.", "They agree on the sign of each energy that more than one of them gives."], "rates_per_second": {"about": "At 25, 100, 250 and 400 °C, for crossing one copy of that saddle from the site that its barrier counts from, by transition-state theory with no tunnelling or recrossing. Every method takes r²SCAN+rVV10's prefactors, which treat the adatom alone, on a held slab, as a quantum harmonic oscillator. The prefactors haven't been checked against measurements, and an error of 0.1 eV in a barrier changes a rate 49-fold at 25 °C and 5.6-fold at 400 °C.", "hopping, in the easiest direction": {"prefactor": "2.4e12, 2.4e12, 2.4e12, 2.4e12 (from vibrations of 2.5, 4.0 and 4.1 THz at the site, and 3.2 and 5.3 THz across the saddle)", "r²SCAN+rVV10": "3.7e-2, 2.2e1, 3.2e4, 1.8e6", "PBEsol": "1.4e-2, 1.0e1, 1.8e4, 1.2e6", "RPBE": "1.2e-1, 5.8e1, 6.4e4, 3.1e6", "fastest_over_slowest": "8.8, 5.7, 3.5, 2.6"}}, "routes_in_r²SCAN+rVV10": {"barrier for hopping, in the easiest direction": "Routes of this height span the whole plane. On the corrected potential one of them has 1 move, of 2.9 Å, and advances by (-2.9, 0.0) Å."}, "sites_and_saddles_in_r²SCAN+rVV10": {"lowest site": {"place": "a long bridge (the lattice's own site)", "nearest_neighbours_A": "2 Mo at 2.42, 2 Mo at 2.63", "height_over_the_clean_slab's_outermost_atom_A": 1.34, "most_displaced_atom_of_the_slab": "Mo, by 0.35 Å", "adatom's_Bader_charge_e": -0.34, "adatom's_Hirshfeld_moment_muB": 0.0, "change_in_the_work_function_eV": -0.19, "atoms_around_the_adatom_A": "W 0.00 0.00 0.00; Mo 1.15 1.63 -1.37; Mo -1.15 -1.63 -1.37; Mo -1.87 1.33 -1.29; Mo 1.87 -1.33 -1.29; Mo 0.00 0.00 -3.26"}, "saddle of the hop": {"energy_over_the_lowest_site_eV": 0.817, "place": "a short bridge", "nearest_neighbours_A": "2 Mo at 2.34", "height_over_the_clean_slab's_outermost_atom_A": 1.76, "most_displaced_atom_of_the_slab": "Mo, by 0.16 Å", "adatom's_Bader_charge_e": -0.21, "adatom's_Hirshfeld_moment_muB": 0.0, "change_in_the_work_function_eV": -0.27, "adatom's_rough_share_of_the_motion_along_the_path": 0.9, "atoms_around_the_adatom_A": "W 0.00 0.00 0.00; Mo 0.50 -1.44 -1.78; Mo -0.50 1.44 -1.78; Mo -2.27 -1.26 -1.68; Mo 2.27 1.26 -1.68; Mo 3.34 -1.38 -1.73; Mo -3.34 1.38 -1.73; Mo -1.44 -0.04 -3.76; Mo 1.44 0.04 -3.76"}}, "clean_surface": {"work_function_eV": {"r²SCAN+rVV10": 4.53, "PBEsol": 4.49, "RPBE": 4.22}, "top_layer's_d_band_centre_from_the_Fermi_level_eV": {"r²SCAN+rVV10": {"Mo": -0.05}}}, "free_atom": {"moment_muB": {"r²SCAN+rVV10": 6.0, "PBEsol": 6.0, "RPBE": 6.0}, "note": "Each is that method's lowest state, while the real atom has 4 unpaired electrons (by ASE's table)."}, "run_times": ["r²SCAN+rVV10 relaxation of a bulk metal in the DFT code (1 atoms): 12 s on 8 vCPUs (AMD EPYC).", "r²SCAN+rVV10 relaxation of a clean slab (80 atoms): 1,006 s on 16 vCPUs (AMD EPYC).", "search for sites and paths on the learned potential PET-MAD-S v1.6.0 (81 atoms): 237 s on 8 vCPUs (AMD EPYC).", "r²SCAN+rVV10 single points that steer the search in the DFT code, 3 runs (81 atoms): 13 to 31 s each on one H100.", "search for sites and paths on the learned potential PET-OMat-S v1.0.0, corrected to the DFT points so far, 4 runs (81 atoms): 97 to 314 s each on 8 vCPUs (AMD EPYC).", "r²SCAN+rVV10 points that settle a minimum, and its search for lower states, in the DFT code (81 atoms): 74 s on one H100.", "r²SCAN+rVV10 points that settle a saddle, and its search for lower states, in the DFT code (81 atoms): 83 s on one H100.", "r²SCAN+rVV10 single point of a clean slab, with the search for lower states, in the DFT code (80 atoms): 1,041 s on 16 vCPUs (AMD EPYC).", "r²SCAN+rVV10 states of a free atom in the DFT code (1 atoms): 31 s on 8 vCPUs (AMD EPYC).", "r²SCAN+rVV10 single points for the adatom's vibrations in the DFT code, 2 runs (81 atoms): 32 to 34 s each on one H100.", "PBEsol relaxation of a bulk metal in the DFT code (1 atoms): 8 s on 8 vCPUs (AMD EPYC).", "PBEsol relaxation of a clean slab, 2 runs (80 atoms): 42 to 503 s each on 16 vCPUs (AMD EPYC).", "PBEsol single point of a clean slab, with the search for lower states, in the DFT code (80 atoms): 671 s on 16 vCPUs (Intel Xeon).", "PBEsol states of a free atom in the DFT code (1 atoms): 13 s on 8 vCPUs (AMD EPYC).", "PBEsol points that settle a minimum, and its search for lower states, in the DFT code (81 atoms): 36 s on one H100.", "PBEsol points that settle a saddle, and its search for lower states, in the DFT code (81 atoms): 42 s on one H100.", "RPBE relaxation of a bulk metal in the DFT code (1 atoms): 9 s on 8 vCPUs (AMD EPYC).", "RPBE relaxation of a clean slab, 2 runs (80 atoms): 48 to 548 s each on 16 vCPUs (AMD EPYC).", "RPBE single point of a clean slab, with the search for lower states, in the DFT code (80 atoms): 905 s on 16 vCPUs (AMD EPYC).", "RPBE states of a free atom in the DFT code (1 atoms): 13 s on 8 vCPUs (AMD EPYC).", "RPBE points that settle a minimum, and its search for lower states, in the DFT code (81 atoms): 47 s on one H100.", "RPBE points that settle a saddle, and its search for lower states, in the DFT code (81 atoms): 55 s on one H100."]}